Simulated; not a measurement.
{"formula": "TiF", "space_group": "P3m1", "property": "plasma frequency and Fermi velocity", "method": {"name": "r²SCAN+U+rVV10 (U = 1.4 eV on Ti)", "program": "The DFT code and BoltzTraP2 26.3.1", "known_error": "In our tests on 28 metals, its plasma frequencies missed the measured ones by 13% in the median and were mostly too high, most of all in the magnets Fe and FeSn, at 1.7 and 2.6 times the measured."}, "notes": ["BoltzTraP2 interpolated the bands from 1103 irreducible k-points. The sums over the Fermi surface are at 300 K, without spin–orbit coupling. The plasma frequency is Drude's, unscreened. All electrons are taken to have one mean free path λ, which isn't calculated. Correlations that make electrons heavier are left out.", "These figures depend on the U, and this method can leave a real Mott insulator metallic.", "These are the figures of the magnetic order that is given, and can change much with that order.", "The remaining notes are on the crystal's structure and ground state.", "r²SCAN+U+rVV10 can choose the wrong magnetic order, or give one to a crystal that really has none.", "A U can give moments to a compound with one d electron that really has none, as it does the metal SrVO₃, and VO₂, whose ions really pair."], "caution": "Some of these results are doubtful; see the notes after them.", "values": {"plasma_frequency_eV": 0.64, "rms_fermi_velocity_1e5_m_per_s": 1.21, "resistivity_times_mean_free_path_1e-16_ohm_m2": 153, "lowest_plasma_frequency_eV": 0.01, "highest_plasma_frequency_eV": 0.78, "resistivity_times_mean_free_path_along_best_axis_1e-16_ohm_m2": 102, "resistivity_times_mean_free_path_along_worst_axis_1e-16_ohm_m2": null, "spin_polarisation_of_current_percent": 7}, "structure": {"cell": {"a": 2.969, "c": 7.113}, "sites": [["Ti", "1a", 0, 0, 0], ["Ti", "1b", "1/3", "2/3", 0.3293], ["F", "1a", 0, 0, 0.5045], ["F", "1c", "2/3", "1/3", 0.8288]], "relaxed_in": "r²SCAN+U+rVV10 (U = 1.4 eV on Ti)", "starting_structure": "a calculated one from the Alexandria database"}, "ground_state": {"method": "r²SCAN+U+rVV10", "program": "dft", "energy_above_hull_meV_per_atom": 319, "magnetic_order": "ferrimagnetic", "kind_of_order_is_decided_in_this_method": false}, "notes_on_the_results": {"notes": ["The plasma frequency is 0.78 eV in the ab plane and 0.01 along c, with a root mean square of 0.64.", "The resistivity times λ is 102 × 10⁻¹⁶ Ω m² in the ab plane and over 100000 along c, with a harmonic mean of 153. A product of over 999 isn't given as a value, since it is only rough, and the k-mesh's noise can make it far too low.", "The mean plasma frequency is 0.43 eV for the spin of the positive moments and 0.46 eV for the spin of the negative moments, which add in squares. In these sums the two spins have 0.08 and 0.07 states per eV and atom, with root-mean-square velocities of 1.14 and 1.29 × 10⁵ m/s. With one relaxation time, the current's spin polarisation is 7%, in favour of the spin of the negative moments.", "A plasma frequency under 0.2 eV may be mostly the k-mesh's noise.", "In this method it has few carriers, whose number rests on a slight overlap of the bands, so these figures are only rough.", "The remaining notes are on the crystal's structure and ground state.", "Another structure of this formula, one from Alexandria in space group C2/m, lies 35 meV per atom below the crystal.", "The lowest calculated mixture of competing phases rests on the fitted energy of Ti, with which that metal's compounds are usually off by 0.1 eV for each of its atoms, and seldom by over 0.3. Alloys and other metal-rich compounds of Ti are left out in r²SCAN+U+rVV10, and one of them might lower the mixture.", "Its opposed Ti moments are equal, as in an antiferromagnet, and it counts as ferrimagnetic only because no symmetry relates their sites.", "The crystal comes out as a metal with its U, which suits insulators: a U favours moments, and an order of charges or orbitals that would open a gap can be missed."]}, "run_times": {"this_property": ["r²SCAN+U+rVV10 single point with band energies, 5 runs (4 atoms, 4,608 k-points, spin-polarised): from 13 s (bands at 362 k-points) to 34 s (bands at 320 k-points) on 16 vCPUs, summing to 98 s.", "BoltzTraP2, band interpolation and Boltzmann transport, 3 runs (4 atoms, 4 bands): from 5 s (168 irreducible k-points) to 12 s (1,103 irreducible k-points) on 4 vCPUs (Intel Xeon), summing to 23 s.", "Together these used 28 vCPU-minutes."]}}